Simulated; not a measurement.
{"formula": "Ba4MgSi2N6", "space_group": "Fddd", "property": "lattice thermal conductivity", "of": {"temperature_K": 300}, "method": {"name": "the phonons' Boltzmann equation with three-phonon, four-phonon and isotope scattering, and wave-like tunnelling between branches, on forces from r²SCAN", "program": "The DFT code, phono3py 4.13 and FourPhonon 1.3, with our own scripts for the force constants", "known_error": "In our test of r²SCAN near 300 K on 44 crystals that are bonded in three dimensions, it lay typically 13% above single crystals' measured values and 50% above polycrystals', and one in ten was off by a factor of 2."}, "notes": ["The crystal is taken as perfectly ordered, and any mixing of its elements on one kind of site, as in a solid solution, would usually lower the conductivity, and greatly if their masses differ widely.", "The conductivity is a mean over directions, for the perfect lattice as it is at 0 K, whether or not that survives to this temperature.", "The force constants were fitted to the forces in 54 randomly displaced supercells, with Born charges found by perturbation theory with r²SCAN.", "The strongest bonds set the cubic forces' share, which says little of a loosely held atom.", "The carriers' medians are weighted by the heat that each mode carries, and that of the free path needn't be the product of the other two. These medians follow whichever modes still carry the heat, so more scattering can raise them.", "The carriers' speed along a direction is only its part that way, and the figures that name no direction are of the mean.", "Branches are counted from the lowest at each wavevector.", "The phonons' mesh has 180 wavevectors, and a listed mode's share of the heat is that of all its equivalent wavevectors together. The modes nearest Γ also stand for the longer waves that the mesh misses, so their shares, and those of the lowest frequencies, depend on the mesh.", "Tunnelling between branches is in the conductivity, and is left out of the shares of the heat and of the medians.", "The grains' walls are taken to scatter every phonon. The values by axis within one grain have the bulk crystal's tunnelling.", "An element's sites are numbered in the order in which the structure lists them.", "Wavevectors q are in the reciprocal axes of the conventional cell.", "The remaining notes are on the crystal's structure and ground state.", "The gap in r²SCAN is typically 20 to 30% too narrow, by our tests."], "structure": {"origin_choice": 2, "cell": {"a": 7.89, "b": 11.363, "c": 20.414}, "sites": [["Ba", "16g", 0.125, 0.125, 0.2938], ["Ba", "16g", 0.125, 0.125, 0.4749], ["Mg", "8a", 0.125, 0.125, 0.125], ["Si", "16e", 0.4671, 0.125, 0.125], ["N", "16f", 0.125, 0.5099, 0.125], ["N", "32h", 0.0855, 0.3705, 0.4431]], "relaxed_in": "r²SCAN", "starting_structure": "a calculated one from the Materials Project"}, "values": {"conductivity_W_per_m_K": 2.9, "conductivity_by_axis_W_per_m_K": {"a": 5.3, "b": 1.4, "c": 2.0}, "isotopically_pure_conductivity_W_per_m_K": 3.0, "conductivity_in_100_nm_grains_W_per_m_K": 2.5, "conductivity_by_axis_within_one_100_nm_grain_W_per_m_K": {"a": 4.8, "b": 1.2, "c": 1.4}, "frequency_below_which_heat_is_carried_in_100_nm_grains_cm-1": {"50%": 131, "90%": 368}, "percent_of_heat_by_the_lowest_three_branches_in_100_nm_grains": 28, "lattice_thermal_diffusivity_mm2_per_s": 1.6, "isochoric_heat_capacity_MJ_per_m3_K": 1.82, "heat_carriers": {"median_free_path_nm": 6.5, "median_speed_km_per_s": 2.6, "median_lifetime_ps": 3.4, "percent_of_heat_capacity_that_carries_half_the_heat": 4.4}, "heat_carriers_along_the_best_direction": {"median_speed_km_per_s": 3.2, "median_lifetime_ps": 1.0, "percent_of_heat_capacity_that_carries_half_the_heat": 2.7}, "heat_carriers_along_the_worst_direction": {"median_speed_km_per_s": 1.5, "median_lifetime_ps": 4.8, "percent_of_heat_capacity_that_carries_half_the_heat": 0.93}, "frequency_below_which_heat_is_carried_cm-1": {"50%": 88, "90%": 367}, "percent_of_heat_by_frequency_cm-1": {"0 to 50": 33, "50 to 100": 19, "100 to 150": 5, "150 to 200": 3, "200 to 250": 12, "250 to 300": 2, "300 to 350": 10, "350 to 400": 10, "400 to 450": 1, "over 450": 4}, "percent_of_heat_by_branch": {"1": 11, "2": 13, "3": 11, "4": 5, "5": 3, "6": 2, "7 to 78": 55}, "modes_that_carry_the_most_heat": [{"branch": 3, "at": "q = (0, 0, 1/3)", "equivalent_wavevectors": 2, "frequency_cm-1": 30, "speed_km_per_s": 5.5, "lifetime_ps": 35, "percent_of_heat": 4.2}, {"branch": 2, "at": "q = (1/5, 0, 1/3)", "equivalent_wavevectors": 4, "frequency_cm-1": 32, "speed_km_per_s": 3.8, "lifetime_ps": 15, "percent_of_heat": 2.6}, {"branch": 2, "at": "q = (0, 1/3, 1/3)", "equivalent_wavevectors": 4, "frequency_cm-1": 28, "speed_km_per_s": 2.9, "lifetime_ps": 15, "percent_of_heat": 1.8}, {"branch": 2, "at": "q = (0, 0, 1/3)", "equivalent_wavevectors": 2, "frequency_cm-1": 10, "speed_km_per_s": 1.9, "lifetime_ps": 110, "percent_of_heat": 1.6}, {"branch": 1, "at": "q = (1/5, 0, 1/3)", "equivalent_wavevectors": 4, "frequency_cm-1": 20, "speed_km_per_s": 2.1, "lifetime_ps": 30, "percent_of_heat": 1.5}, {"branch": 1, "at": "q = (1/5, 1/3, 1/3)", "equivalent_wavevectors": 8, "frequency_cm-1": 33, "speed_km_per_s": 2.6, "lifetime_ps": 9.5, "percent_of_heat": 1.5}, {"branch": 6, "at": "q = (0, 0, 2/3)", "equivalent_wavevectors": 2, "frequency_cm-1": 59, "speed_km_per_s": 5.3, "lifetime_ps": 12, "percent_of_heat": 1.4}, {"branch": 1, "at": "q = (1/5, 0, 0)", "equivalent_wavevectors": 2, "frequency_cm-1": 17, "speed_km_per_s": 2.0, "lifetime_ps": 41, "percent_of_heat": 1.3}], "heat_capacity_weighted_anharmonic_linewidth_percent_of_frequency": 2.4, "cubic_forces_at_classical_thermal_displacements_percent_of_harmonic": 15, "four_phonon_percent_of_heat_carrying_phonons_scattering": 11, "tunnelling_percent_of_conductivity": 11}, "ground_state": {"method": "r²SCAN", "program": "dft", "energy_above_hull_meV_per_atom": 0, "magnetic_order": "none"}, "notes_on_the_results": {"notes": ["The conductivity would be 13% higher without four-phonon scattering, and 2% higher in the relaxation-time approximation.", "Our own correction for the longest sound waves, which phono3py's mesh samples poorly, gives 6% of the conductivity.", "Tunnelling isn't calculated again for the mean values without four-phonon scattering, with one isotope of each element and in grains, but is held at 0.31 W/(m K).", "By the fitted force constants, the lowest optical mode at Γ is 43 cm⁻¹, moving the atoms mostly along a, with 99% of its kinetic energy on Ba (69% on Ba2 and 30% on Ba1); and the lowest mode of the waves that double the cell, at the zone-boundary point q = (0, 0, 1), is 27 cm⁻¹, with 78% of its kinetic energy on Ba (40% on Ba2 and 38% on Ba1) and 12% on N. Under 40 cm⁻¹ the fit can be off by tens of cm⁻¹, and can hide a weak instability.", "A separate calculation of its harmonic spectrum, by frozen waves, found no imaginary mode at its own wavevectors."]}, "run_times": {"this_property": ["Drawing of randomly displaced supercells: 2 s on 4 vCPUs (AMD EPYC).", "r²SCAN single point, 58 runs: from 12 s (78 atoms, 4 k-points) to 88 s (130 atoms, 12 k-points) on 16 vCPUs (AMD EPYC), summing to 29 min.", "r²SCAN DFPT permittivity and Born charges with their ground state (26 atoms, 45 k-points, further k-points of its own for the field's response): 27 s on 16 vCPUs (AMD EPYC).", "phono3py and FourPhonon, phonon Boltzmann transport with three-phonon scattering and randomly sampled four-phonon processes, after a fit of force constants to given forces (26 atoms, 180 three-phonon q-points): 5.1 min on 16 vCPUs (AMD EPYC).", "Together these used 9.1 vCPU-hours."]}}